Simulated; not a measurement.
{"formula": "Cu2ZnGeS4", "space_group": "I-4", "property": "relaxed structure and ground state", "method": {"name": "PBE", "program": "dft", "in_general": "The crystal is relaxed with density functional theory in a plane-wave PAW code, using PBE, a GGA functional, with spin. DFT starts from a learned potential's guess (PET-MAD or PET-OMat) where that lies near the starting structure, and from the starting structure too where the guess goes far. A few collinear magnetic orders are tried wherever a moment survives, and the relaxation keeps the starting symmetry unless such an order lowers it. All this is at 0 K, for perfectly ordered crystals, without zero-point energy, spin–orbit coupling, a Hubbard U or long-range dispersion forces."}, "values": {"volume_Å3_per_atom": 19.12, "density_g_per_cm3": 4.27, "formation_energy_eV_per_atom": -0.461, "band_gap_eV": 0.48, "least_direct_gap_eV": 0.48, "magnetic_order": "none"}, "structure": {"cell": {"a": 5.36, "c": 10.648}, "sites": [["Cu", "2a", 0, 0, 0], ["Cu", "2c", 0, 0.5, 0.25], ["Zn", "2b", 0, 0, 0.5], ["Ge", "2d", 0, 0.5, 0.75], ["S", "8g", 0.243, 0.2481, 0.8732]], "relaxed_in": "PBE", "starting_structure": "a calculated one from the Materials Cloud three-dimensional crystals database, as copied in the data set Massive Atomic Diversity", "before_relaxation": {"space_group": "I-4", "cell": {"a": 5.267, "c": 10.484}, "sites": [["Cu", "2a", 0, 0, 0], ["Cu", "2c", 0, 0.5, 0.25], ["Zn", "2b", 0, 0, 0.5], ["Ge", "2d", 0, 0.5, 0.75], ["S", "8g", 0.2442, 0.2461, 0.8736]]}}, "notes_on_the_results": {"notes": ["Relaxed Cu₂ZnGeS₄: space group I-4, 8 atoms in the primitive cell, 19.12 Å³ per atom, 4.27 g/cm³", "Neighbours: Cu1 has 4 S at 2.30 Å [CuS₄ tetrahedron]. Cu2 has 4 S at 2.32 Å [CuS₄ tetrahedron]. Zn has 4 S at 2.35 Å [ZnS₄ tetrahedron]. Ge has 4 S at 2.29 Å [GeS₄ tetrahedron]. S has 1 Ge at 2.29 Å, 2 Cu at 2.30 and 2.32 Å and 1 Zn at 2.35 Å. The shortest Cu–Cu distance is 3.78 Å, Cu–Zn 3.78 Å, Cu–Ge 3.78 Å and Zn–Ge 3.78 Å.", "Formation energy: −0.461 eV per atom, from fcc Cu (space group Fm-3m), hcp Zn (space group P6_3/mmc), Ge (space group Fd-3m) and orthorhombic S₈ (space group Fddd).", "Magnetism: no moments survive from a start with parallel spins.", "Band gap (PBE): 0.48 eV, direct, at Γ."]}, "run_times": {"this_calculation": ["PBE single point, 3 runs (8 atoms): from 6 s (75 k-points, spin-polarised) to 12 s (256 k-points) on 4 vCPUs (AMD EPYC), summing to 24 s.", "PBE relaxation (8 atoms, 128 k-points, 5 steps): 9 s on 4 vCPUs (AMD EPYC).", "PBE single point with band energies, 2 runs (8 atoms, 128 k-points): 5 s (bands at 3 k-points) and 12 s (bands at 126 k-points) on 4 vCPUs (AMD EPYC).", "Together these used 3.3 vCPU-minutes."]}}